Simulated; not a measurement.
{"molecule": "InMe2(CF3)", "what": "The cross section and rate for the ionisation of dimethyl(trifluoromethyl)indium by electrons, with its polarisability, in the gas", "formula": "C3H6F3In", "ligands": {"Me": "methyl", "CF3": "trifluoromethyl"}, "about": "Each species is calculated as one molecule in vacuum, in its lowest form found. Molecules are chosen to fill series, and some have never been made.", "series": ["The ions of MMe2(CF3), in the gas", "The ions of InMe2X, in the gas", "The ions of InMeₙ(CF3), in the gas", "The ions of InMe₃₋ₙ(CF3)ₙ, in the gas"], "method": {"structure": "The lowest form found of the neutral, a singlet, from starts that the learned potential OrbMol-v2 proposed. It was relaxed in ωB97X-D3(BJ), in PySCF.", "cross_section": "The binary-encounter-Bethe (BEB) model of Kim and Rudd (Phys. Rev. A 50, 3954), a formula with no fitted constant, on the binding and kinetic energies of Hartree–Fock orbitals from PySCF 2.15.1. Those are in def2-TZVP. The level with the largest share (97%) of the orbital that ωB97X-D3(BJ)'s ion lacks is moved to ωB97M-V's vertical ionisation energy, as is any that lies above that, and the others keep Hartree–Fock's energies, which are often too deep. The rates depend strongly on those levels, so they're rougher than the peak. It's the total over all the ions that a collision gives, but leaves out excitation followed by autoionisation. Orbitals of like energies are listed together. Atoms beyond Ne have that basis uncontracted, and SBKJC core potentials, after Huo and Kim (Chem. Phys. Lett. 319, 576). Ionisation from those cores is left out.", "on_G₀W₀'s_levels": "The same sum, on ωB97X-D3(BJ)'s orbitals in that basis, with their binding energies from PySCF's G₀W₀ (density-fitted, by analytic continuation), and with no level moved. Each estimates a band of the photoelectron spectrum, without spin–orbit coupling, though beyond about 20 eV a real band often breaks up into satellites. Levels that DFT puts deeper than 40 eV only keep DFT's energies, and are marked so. A level's make-up is Löwdin's, in the free atoms' orbitals.", "dipole_and_polarisability": "ωB97M-V without its VV10 term, in PySCF, with all electrons in x2c-TZVPPall and diffuse functions. The polarisability is the electronic part alone, from the dipole in small static fields."}, "checks_against_measurements": ["On 13 measured peak cross sections of main-group molecules (etchants, CO2 and halides of Si, Ga, Ge and Sn), BEB on Hartree–Fock's levels is off by a mean of 1.54 Å² (20.6%), and it misses the limits that were set beforehand (20% in values, 50% in their differences, and 85% of those with the right sign). Its mean signed error is -9.8%, and its largest is 3.71 Å². Its differences between related molecules are 38% off, and 10 of the 11 that are clearly not zero have the right sign. On those 13, BEB on G₀W₀'s levels is off by 22.7%, and misses the limits too. On 7 more (alcohols, oxides of nitrogen and C2H2), which are too few to judge, the two are off by 12.5% and 20.6%, or 16.1% and 19.5% with a rough value for SiMe4.", "The rates, and the cross sections away from the peak, aren't checked.", "On 240 measured photoelectron bands up to 20 eV, of 50 small closed-shell molecules with no metal (matched in order), G₀W₀ is off by a mean of 0.24 eV (1.6%) and at most 1.0 eV, which passes the limit of 3% that was set beforehand. On 58 measured first bands of closed shells, many with heavy atoms, G₀W₀ is off by a mean of 0.15 eV (1.3%) and at most 0.5 eV, which passes the limit of 3% that was set beforehand. Radicals' aren't checked.", "On 16 measured polarisabilities (of hydrides, halides, three metallocenes and OsO4), ωB97M-V is off by a mean of 0.31 Å³ (3.6%), which passes the limit of 6% that was set beforehand, as do its trends. It had no case like this one, so this counts as unchecked."], "vertical_ionisation_energy_eV": {"ωB97M-V": 9.83, "PBE0-D3(BJ)": 9.54, "r²SCAN-D4": 9.28, "B2GP-PLYP-D3(BJ)": 9.74, "CCSD(T)": 9.9}, "Hartree–Fock_orbitals_[binding_eV,kinetic_eV,electrons]": [[10.6, 31.0, 2], [10.9, 51.4, 2, "moved to the ionisation energy"], [14.3, 37.0, 2], [15.1, 26.0, 8], [16.8, 93.9, 2], [17.1, 90.6, 4], [18.4, 84.6, 4], [20.8, 65.6, 2], [21.1, 75.4, 4], [25.0, 39.7, 2], [25.1, 61.0, 4], [28.3, 117.6, 10], [43.3, 105.6, 4], [45.7, 92.2, 2], [97.6, 89.6, 6], [144.9, 59.7, 2], [307.4, 436.2, 6], [715.7, 1013.4, 6]], "BEB_cross_section_Å²": {"10 eV": 0.0165, "12 eV": 0.385, "15 eV": 1.06, "20 eV": 3.39, "30 eV": 7.53, "50 eV": 11.8, "70 eV": 13.3, "100 eV": 13.7, "200 eV": 11.8, "500 eV": 7.49, "1000 eV": 4.71}, "its_peak": {"eV": 92, "Å²": 13.7}, "BEB_rate_coefficient_for_Maxwellian_electrons_m³_per_s": {"kT = 2 eV": {"value": 2e-16, "with_the_methods'_highest_and_lowest_ionisation_energies": [2e-16, 2.4e-16]}, "kT = 3 eV": {"value": 1.8e-15, "with_the_methods'_highest_and_lowest_ionisation_energies": [1.7e-15, 2e-15]}, "kT = 5 eV": {"value": 1.3e-14, "with_the_methods'_highest_and_lowest_ionisation_energies": [1.3e-14, 1.3e-14]}, "kT = 10 eV": {"value": 7.5e-14, "with_the_methods'_highest_and_lowest_ionisation_energies": [7.5e-14, 7.7e-14]}}, "on_G₀W₀'s_levels": {"G₀W₀_levels_[binding_eV,kinetic_eV,electrons,make-up]": [[10.0, 58.7, 2, "41% C 2p, 27% F 2p"], [10.2, 32.6, 2, "77% C 2p"], [13.5, 38.3, 2, "41% C 2p, 33% In 5s"], [14.2, 27.1, 4, "58% C 2p, 37% H 1s"], [14.3, 33.3, 4, "52% C 2p, 34% H 1s"], [14.4, 95.7, 2, "100% F 2p"], [14.9, 84.3, 4, "88% F 2p"], [16.0, 84.9, 4, "99% F 2p"], [18.2, 59.1, 2, "58% F 2p, 29% C 2p"], [19.0, 77.1, 4, "76% F 2p"], [22.0, 43.6, 2, "46% C 2s, 36% H 1s"], [22.2, 48.7, 2, "41% C 2s, 31% H 1s"], [22.2, 81.6, 2, "51% F 2p, 21% C 2s"], [24.8, 110.7, 6, "90% In 4d"], [24.8, 120.8, 4, "99% In 4d"], [37.0, 106.2, 4, "84% F 2s"], [39.7, 90.5, 2, "70% F 2s"], [85.3, 89.9, 6, "100% In 4p", "DFT's"], [128.5, 60.5, 2, "98% In 4s", "DFT's"], [281.4, 435.7, 6, "99% C 1s", "DFT's"], [674.0, 1012.8, 6, "100% F 1s", "DFT's"]], "BEB_cross_section_Å²": {"12 eV": 0.411, "15 eV": 1.31, "20 eV": 4.2, "30 eV": 9.02, "50 eV": 13.7, "70 eV": 15.3, "100 eV": 15.5, "200 eV": 13.3, "500 eV": 8.43, "1000 eV": 5.28}, "its_peak": {"eV": 91, "Å²": 15.6}, "BEB_rate_coefficient_for_Maxwellian_electrons_m³_per_s": {"kT = 2 eV": 2.3e-16, "kT = 3 eV": 2.1e-15, "kT = 5 eV": 1.5e-14, "kT = 10 eV": 8.9e-14}, "agreement": "Its first level, at 10.05 eV, is 2% above ωB97M-V's vertical ionisation energy without its spin–orbit shift. Its peak is 14% above that on Hartree–Fock's levels, and its rate at kT = 3 eV is 19% above theirs."}, "in_ωB97M-V": {"dipole_moment_D": 3.74, "mean_polarisability_Å³": 11.5}, "atoms_in_ωB97X-D3(BJ)_Å": "In 0.000 0.000 0.000; C -1.975 -0.777 -0.204; H -2.032 -1.757 0.296; H -2.204 -0.937 -1.269; H -2.734 -0.114 0.234; C 0.796 1.662 1.072; H 0.019 2.225 1.609; H 1.308 2.341 0.373; H 1.545 1.308 1.797; F 1.093 -2.325 -1.649; C 1.537 -1.142 -1.135; F 2.639 -1.456 -0.390; F 2.006 -0.429 -2.207", "run_times": ["ωB97X-D3(BJ) relaxations of a neutral species, with its vibrations, and its single points in four functionals and with spin–orbit coupling, and its ions at that structure, its Hartree–Fock orbitals and its dipole in small fields, in PySCF (13 atoms): 684 s on 8 vCPUs (AMD EPYC).", "ωB97X-D3(BJ) single points of a neutral and its cation, with the neutral's Hartree–Fock orbitals and G0W0 levels, in PySCF (13 atoms): 158 s on 8 vCPUs (Intel Xeon)."]}